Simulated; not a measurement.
{"material": "amorphous Hf₆₃Zr₃₇ oxide", "family": "amorphous high-κ oxides", "design": {"base": "Hf", "second": "Zr", "second_percent": 37, "third": null, "third_percent": 0, "fourth": null, "fourth_percent": 0, "nitrogen": 0}, "nominal_atomic_percent": {"Hf": 21.0, "O": 66.67, "Zr": 12.33}, "method": "One cell of this glass, which learned potentials quenched from the melt and DFT then relaxed. One cell's values scatter about the glass's. Springs kept the hot anions from pairing. So fast a quench leaves more disorder than a real glass has, and the composition may really crystallise or unmix. VASP then calculated the cells in r²SCAN+rVV10 at one k-point, without spin. A cell counts as relaxed if no force is over 0.15 eV/Å. A learned potential proposes how the ions follow a strain or a field, and directions in which it slides are pinned. That can leave one cell's modulus a fifth too high. The moduli are Voigt's averages, an upper bound. Neighbours are counted within 1.32 times the cation's usual distance to its three nearest anions, and their means are over the cations. The mean bond length averages each kind of bond's median. The formation energy is from the elements' crystals and molecules, whose runs had their own cutoff and k-meshes, with no correction. The electrons' responses are plain r²SCAN's. The spectrum is of independent electrons on a finer mesh, with the empty bands raised by HSE06's shift. Tauc's line is fitted where α is 30,000 to 200,000 per cm, and no gap is given where it ends well below the cells' lowest transitions. The index is at 633 nm, from ε∞ in a finite field, with that spectrum's dispersion.", "check_against_measurements": {"summary": "Against measurements on dense films and bulk glasses of oxides and oxynitrides, this method's mean error, and its root-mean-square error in a change, were: density 1% low and 5% (45 cases); Young's modulus 18% low and 21% (29 cases); index 1% high and 3% (34 cases); dielectric constant κ 3% low and 37% (76 cases); Tauc gap 13% low and 23% (31 cases, and 1 with no value). Over amorphous materials of all sorts, they were 1% high and 2% for 50 bond lengths, and 1% high and 13% for 53 coordination numbers. No formation energy or thermal conductivity was compared.", "properties": {"density": {"bar": "met", "least_change_taken_as_resolved": "12%"}, "Young's modulus": {"bar": "missed, with an error in a change of 21% (23% among films), against a bar of 11% and 64% for predicting no change", "least_change_taken_as_resolved": "26%"}, "refractive index": {"bar": "missed, with an error in a change of 4.1% among films, against a bar of 3.5% and 19% for predicting no change", "least_change_taken_as_resolved": "7%"}, "dielectric constant κ": {"bar": "missed, with an error in a change of 37% (45% among films), against a bar of 15% and 90% for predicting no change", "least_change_taken_as_resolved": "57%"}, "Tauc gap": {"bar": "missed, with an error in a change of 23%, against a bar of 9% and 39% for predicting no change", "least_change_taken_as_resolved": "26%"}, "mean bond length": {"bar": "missed, with an error in a change of 2.7% among films, against a bar of 2% and 22% for predicting no change", "least_change_taken_as_resolved": "4%"}, "mean coordination number": {"bar": "missed, with an error in a change of 13% (15% among films), against a bar of 10% and 69% for predicting no change", "least_change_taken_as_resolved": "17%"}}}, "known_limit": "In the comparison with measurements, five of nine films with much La or Zr had a calculated κ of 1.6 to 1.8 times the measured one, though two of LaLuO₃ had a third too little. So a rise in κ that comes from adding either may not be real.", "atoms_in_the_cell": {"Hf": 21, "O": 66, "Zr": 12}, "density_g_per_cm3": 7.885, "youngs_modulus_gpa": 160.27, "mean_coordination": 6.424, "mean_bond_length_angstrom": 2.106, "formation_energy_ev_per_atom": -3.703, "static_dielectric_constant": 18.653, "refractive_index": 2.116, "tauc_gap_ev": 5.232, "bulk_modulus_gpa": 132.812, "shear_modulus_gpa": 61.696, "electronic_dielectric_constant": 4.337, "hse06_gap_between_levels_at_gamma_ev": 5.162, "failures": [], "structure_from_the_learned_potential": {"cubic_cell_side_angstrom": 10.773, "positions_angstrom": {"Hf": [[3.763, 7.764, 9.513], [8.466, 7.873, 8.463], [0.859, 2.926, 7.4], [10.595, 7.852, 5.119], [1.954, 7.556, 2.022], [0.657, 8.191, 9.992], [3.116, 1.26, 5.414], [2.888, 0.8, 9.056], [3.972, 1.964, 1.347], [5.236, 9.573, 2.976], [7.321, 4.619, 7.511], [6.357, 10.089, 0.013], [8.729, 3.023, 10.402], [0.398, 10.131, 7.356], [5.369, 9.746, 7.562], [0.546, 5.219, 9.509], [8.867, 3.687, 4.749], [0.042, 0.964, 4.682], [1.047, 3.121, 1.162], [4.637, 6.463, 3.546], [9.489, 5.579, 1.729]], "O": [[5.963, 8.511, 1.298], [0.935, 6.157, 5.088], [6.955, 10.732, 3.398], [2.056, 4.16, 10.475], [7.775, 4.847, 0.616], [3.554, 5.231, 7.793], [8.981, 1.129, 9.549], [9.741, 10.595, 3.261], [7.407, 2.33, 1.016], [0.756, 1.135, 8.717], [5.929, 7.91, 4.229], [3.921, 8.065, 7.533], [3.748, 0.223, 7.251], [5.479, 3.788, 7.963], [8.558, 5.332, 5.977], [10.317, 3.512, 8.839], [0.301, 4.557, 2.743], [3.434, 5.976, 5.23], [4.482, 0.051, 4.448], [9.941, 9.413, 8.944], [7.629, 2.776, 6.163], [6.565, 0.245, 6.372], [4.78, 2.38, 5.75], [4.303, 1.822, 10.037], [9.54, 0.523, 6.756], [4.859, 3.711, 0.716], [4.907, 0.076, 1.357], [8.786, 7.851, 4.026], [8.199, 10.318, 1.033], [1.902, 1.353, 0.353], [10.102, 1.848, 0.936], [10.076, 6.828, 9.226], [8.588, 7.292, 1.218], [2.579, 8.316, 0.327], [2.762, 2.694, 8.239], [7.425, 2.627, 3.652], [9.804, 2.283, 3.479], [5.814, 5.97, 1.979], [4.912, 6.245, 10.062], [4.589, 9.658, 9.54], [2.829, 5.867, 2.643], [2.519, 3.391, 5.499], [6.675, 0.021, 8.844], [6.091, 5.71, 6.262], [0.965, 8.134, 6.97], [1.368, 1.016, 6.43], [2.544, 3.137, 2.424], [1.729, 9.741, 9.086], [5.262, 4.596, 4.033], [6.794, 8.304, 7.116], [8.313, 4.939, 3.207], [7.14, 8.404, 9.889], [10.562, 2.996, 5.683], [10.223, 4.32, 0.335], [0.306, 9.772, 5.308], [9.149, 7.843, 6.553], [1.042, 4.981, 7.539], [0.028, 9.405, 0.753], [0.34, 8.056, 3.07], [7.675, 3.053, 8.75], [7.607, 6.047, 8.87], [1.981, 6.811, 9.109], [0.564, 6.625, 0.715], [1.813, 1.05, 3.902], [5.159, 2.242, 2.887], [3.599, 8.314, 3.019]], "Zr": [[6.703, 6.675, 0.263], [4.504, 4.367, 6.152], [1.883, 4.634, 3.998], [9.331, 8.93, 2.244], [6.316, 3.929, 2.262], [7.911, 1.229, 7.694], [7.417, 7.19, 5.503], [4.092, 3.93, 9.438], [10.634, 0.38, 10.397], [6.178, 1.397, 4.723], [8.407, 1.195, 2.402], [2.267, 6.567, 6.897]]}}, "structure_relaxed_by_dft": {"cubic_cell_side_angstrom": 10.75, "positions_angstrom": {"Hf": [[3.756, 7.737, 9.486], [8.447, 7.861, 8.454], [0.855, 2.912, 7.388], [10.565, 7.827, 5.115], [1.943, 7.547, 2.02], [0.657, 8.175, 9.969], [3.122, 1.256, 5.418], [2.883, 0.791, 9.054], [3.953, 1.956, 1.351], [5.227, 9.544, 2.978], [7.326, 4.596, 7.48], [6.341, 10.086, 0.012], [8.703, 3.03, 10.37], [0.393, 10.111, 7.331], [5.351, 9.726, 7.539], [0.549, 5.204, 9.495], [8.869, 3.693, 4.721], [0.049, 0.964, 4.665], [1.03, 3.108, 1.178], [4.615, 6.445, 3.538], [9.48, 5.58, 1.716]], "O": [[5.966, 8.501, 1.298], [0.931, 6.136, 5.088], [6.946, 10.704, 3.369], [2.055, 4.131, 10.461], [7.775, 4.839, 0.608], [3.539, 5.222, 7.786], [8.947, 1.128, 9.519], [9.716, 10.581, 3.264], [7.376, 2.319, 1.005], [0.747, 1.131, 8.712], [5.905, 7.899, 4.215], [3.901, 8.048, 7.505], [3.727, 0.22, 7.237], [5.473, 3.793, 7.947], [8.56, 5.332, 5.956], [10.258, 3.513, 8.809], [0.29, 4.558, 2.744], [3.424, 5.955, 5.211], [4.476, 0.043, 4.442], [9.911, 9.397, 8.935], [7.641, 2.785, 6.149], [6.553, 0.239, 6.354], [4.79, 2.367, 5.757], [4.304, 1.812, 10.028], [9.53, 0.546, 6.728], [4.846, 3.707, 0.729], [4.889, 0.075, 1.355], [8.753, 7.839, 4.014], [8.209, 10.305, 1.0], [1.907, 1.353, 0.373], [10.067, 1.849, 0.923], [10.052, 6.81, 9.217], [8.574, 7.288, 1.199], [2.58, 8.288, 0.32], [2.76, 2.674, 8.22], [7.429, 2.621, 3.641], [9.817, 2.298, 3.437], [5.795, 5.96, 1.974], [4.898, 6.21, 10.039], [4.572, 9.636, 9.518], [2.817, 5.859, 2.627], [2.521, 3.374, 5.503], [6.652, 0.022, 8.823], [6.087, 5.695, 6.242], [0.95, 8.115, 6.965], [1.361, 1.014, 6.414], [2.537, 3.14, 2.44], [1.724, 9.717, 9.064], [5.249, 4.578, 4.026], [6.767, 8.289, 7.109], [8.293, 4.944, 3.194], [7.107, 8.394, 9.861], [10.561, 2.999, 5.651], [10.216, 4.3, 0.337], [0.305, 9.747, 5.293], [9.115, 7.847, 6.544], [1.038, 4.956, 7.527], [0.046, 9.372, 0.769], [0.313, 8.012, 3.068], [7.627, 3.041, 8.739], [7.6, 6.033, 8.832], [1.973, 6.792, 9.088], [0.571, 6.592, 0.708], [1.826, 1.029, 3.89], [5.147, 2.229, 2.893], [3.585, 8.298, 3.008]], "Zr": [[6.688, 6.663, 0.265], [4.499, 4.353, 6.145], [1.882, 4.611, 3.991], [9.295, 8.913, 2.248], [6.3, 3.92, 2.259], [7.89, 1.229, 7.678], [7.394, 7.182, 5.492], [4.086, 3.931, 9.43], [10.583, 0.36, 10.375], [6.172, 1.393, 4.701], [8.405, 1.204, 2.383], [2.259, 6.549, 6.884]]}}, "run_times": ["melt and quench on the learned potential PET-MAD-S 1.6, 2 runs (99 atoms): 6,845 to 6,940 s each on 4 vCPUs (AMD EPYC).", "r²SCAN+rVV10 relaxation in VASP, 6 runs (99 to 102 atoms): 305 to 426 s each on 16 vCPUs (AMD EPYC, Intel Xeon).", "r²SCAN response to a field in VASP, 4 runs (99 to 102 atoms): 1,109 to 2,073 s each on 16 vCPUs (AMD EPYC, Intel Xeon).", "r²SCAN+rVV10 force constants in VASP, 4 runs (99 to 102 atoms): 506 to 821 s each on 16 vCPUs (AMD EPYC, Intel Xeon).", "r²SCAN+rVV10 elastic constants in VASP, 6 runs (99 to 102 atoms): 877 to 1,688 s each on 16 vCPUs (AMD EPYC, Intel Xeon).", "HSE06 levels in VASP, 4 runs (99 to 102 atoms): 206 to 380 s each on 16 vCPUs (AMD EPYC).", "r²SCAN optical spectrum in VASP, 4 runs (99 to 102 atoms): 489 to 1,205 s each on 16 vCPUs (AMD EPYC, Intel Xeon).", "melt and quench on the learned potential PET-MAD-S 1.6 (with VASP's single points, to correct its pressure), 4 runs (99 to 102 atoms): 5,967 to 8,184 s each on 4 vCPUs (AMD EPYC)."]}